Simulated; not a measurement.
{"formula": "SrHfF6", "space_group": "P2_1/c", "property": "infrared spectrum", "method": {"name": "r²SCAN, from the harmonic vibrations at Γ and the Born charges", "program": "dft", "known_error": "In our tests of r²SCAN on 200 measured infrared and Raman lines of 41 crystals, half of the frequencies were within 1.6% and nine in ten within 7%, soft ones worst, but no intensity was compared with a measurement."}, "notes": ["By symmetry, the optical modes are 24Ag + 24Bg, seen in Raman spectra alone; and 23Au + 22Bu, seen in infrared spectra alone.", "Only a few kinds of bond are examined in naming a mode's motion, so it may also stretch others.", "The lines are at their harmonic, transverse frequencies. Stability away from Γ wasn't calculated. Intensities are areas, averaged over directions and for a mole of the formula as it's written. A relative one has the largest as 100, and is null where symmetry forbids the line. Brackets give the direction of the field that is absorbed. Only the main shares of the kinetic energy are given.", "The values leave out spin–orbit coupling.", "The remaining notes are on the crystal's structure and ground state.", "A real form can lie above another if it is made at high pressure or temperature. DFT can also misrank two forms, as r²SCAN puts rutile above anatase, and hcp Co above bcc.", "The gap of a halide in r²SCAN is typically 25 to 35% too narrow, by our tests."], "structure": {"cell": {"a": 5.983, "b": 6.031, "c": 14.378, "beta": 99.05}, "sites": [["Sr", "4e", 0.1498, 0.0975, 0.1384], ["Hf", "4e", 0.3248, 0.1363, 0.4021], ["F", "4e", 0.1031, 0.6041, 0.911], ["F", "4e", 0.1079, 0.2115, 0.7935], ["F", "4e", 0.1347, 0.1383, 0.9619], ["F", "4e", 0.405, 0.4988, 0.7836], ["F", "4e", 0.4127, 0.1067, 0.5534], ["F", "4e", 0.4281, 0.644, 0.5916]], "relaxed_in": "r²SCAN", "starting_structure": "a measured one from the Crystallography Open Database"}, "values": {"infrared_active_lines": 45, "strongest_line_cm-1": 289, "its_intensity_km_per_mol": 347, "total_intensity_km_per_mol": 2078, "highest_polar_longitudinal_frequency_cm-1": 609, "lines": [{"frequency_cm-1": 31, "symmetry": "Au (∥ b)", "relative_intensity": 0, "raman_active": false, "kinetic_energy": "Hf 47%, F 35%, Sr 18%", "motion": "shifts Hf₂F₁₂ groups"}, {"frequency_cm-1": 35, "symmetry": "Bu (⊥ b)", "relative_intensity": 0, "raman_active": false, "kinetic_energy": "Hf 51%, F 29%, Sr 20%", "motion": "shifts Hf₂F₁₂ groups"}, {"frequency_cm-1": 43, "symmetry": "Bg", "relative_intensity": null, "raman_active": true, "kinetic_energy": "F 79%, Hf 17%", "motion": "turns Hf₂F₁₂ groups"}, {"frequency_cm-1": 44, "symmetry": "Ag", "relative_intensity": null, "raman_active": true, "kinetic_energy": "F 97%", "motion": "turns Hf₂F₁₂ groups"}, {"frequency_cm-1": 49, "symmetry": "Ag", "relative_intensity": null, "raman_active": true, "kinetic_energy": "Hf 45%, F 34%, Sr 20%", "motion": "turns Hf₂F₁₂ groups"}, {"frequency_cm-1": 51, "symmetry": "Bg", "relative_intensity": null, "raman_active": true, "kinetic_energy": "F 50%, Hf 30%, Sr 20%", "motion": "turns Hf₂F₁₂ groups"}, {"frequency_cm-1": 57, "symmetry": "Bu (⊥ b)", "relative_intensity": 0, "raman_active": false, "kinetic_energy": "F 99%", "motion": "bends Hf₂F₁₂ groups"}, {"frequency_cm-1": 57, "symmetry": "Au (∥ b)", "relative_intensity": 0, "raman_active": false, "kinetic_energy": "F 99%", "motion": "bends Hf₂F₁₂ groups"}, {"frequency_cm-1": 64, "symmetry": "Au (∥ b)", "relative_intensity": 0, "raman_active": false, "kinetic_energy": "F 85%", "motion": "bends Hf₂F₁₂ groups"}, {"frequency_cm-1": 69, "symmetry": "Ag", "relative_intensity": null, "raman_active": true, "kinetic_energy": "Sr 69%, F 17%"}, {"frequency_cm-1": 74, "symmetry": "Bg", "relative_intensity": null, "raman_active": true, "kinetic_energy": "Sr 86%"}, {"frequency_cm-1": 79, "symmetry": "Ag", "relative_intensity": null, "raman_active": true, "kinetic_energy": "Hf 49%, F 26%, Sr 25%"}, {"frequency_cm-1": 80, "symmetry": "Bu (⊥ b)", "relative_intensity": 1, "raman_active": false, "kinetic_energy": "F 79%, Sr 21%", "motion": "bends Hf₂F₁₂ groups"}, {"frequency_cm-1": 82, "symmetry": "Au (∥ b)", "relative_intensity": 0, "raman_active": false, "kinetic_energy": "Hf 66%, F 21%", "motion": "shifts Hf₂F₁₂ groups"}, {"frequency_cm-1": 85, "symmetry": "Ag", "relative_intensity": null, "raman_active": true, "kinetic_energy": "F 93%", "motion": "bends Hf₂F₁₂ groups"}, {"frequency_cm-1": 90, "symmetry": "Au (∥ b)", "relative_intensity": 19, "raman_active": false, "kinetic_energy": "Sr 52%, F 44%"}, {"frequency_cm-1": 90, "symmetry": "Bg", "relative_intensity": null, "raman_active": true, "kinetic_energy": "F 50%, Hf 50%", "motion": "turns Hf₂F₁₂ groups"}, {"frequency_cm-1": 90, "symmetry": "Bu (⊥ b)", "relative_intensity": 18, "raman_active": false, "kinetic_energy": "F 66%, Sr 33%", "motion": "bends Hf₂F₁₂ groups"}, {"frequency_cm-1": 101, "symmetry": "Bg", "relative_intensity": null, "raman_active": true, "kinetic_energy": "F 79%", "motion": "bends Hf₂F₁₂ groups"}, {"frequency_cm-1": 105, "symmetry": "Au (∥ b)", "relative_intensity": 1, "raman_active": false, "kinetic_energy": "F 78%, Sr 17%", "motion": "bends Hf₂F₁₂ groups"}, {"frequency_cm-1": 113, "symmetry": "Ag", "relative_intensity": null, "raman_active": true, "kinetic_energy": "F 69%, Sr 23%", "motion": "bends Hf₂F₁₂ groups"}, {"frequency_cm-1": 116, "symmetry": "Bg", "relative_intensity": null, "raman_active": true, "kinetic_energy": "F 66%, Sr 18%, Hf 15%", "motion": "bends Hf₂F₁₂ groups"}, {"frequency_cm-1": 118, "symmetry": "Au (∥ b)", "relative_intensity": 0, "raman_active": false, "kinetic_energy": "F 56%, Sr 34%"}, {"frequency_cm-1": 121, "symmetry": "Ag", "relative_intensity": null, "raman_active": true, "kinetic_energy": "F 79%", "motion": "bends Hf₂F₁₂ groups"}, {"frequency_cm-1": 121, "symmetry": "Bu (⊥ b)", "relative_intensity": 4, "raman_active": false, "kinetic_energy": "F 69%, Sr 24%", "motion": "bends Hf₂F₁₂ groups"}, {"frequency_cm-1": 125, "symmetry": "Bg", "relative_intensity": null, "raman_active": true, "kinetic_energy": "F 72%, Sr 19%", "motion": "bends Hf₂F₁₂ groups"}, {"frequency_cm-1": 132, "symmetry": "Bu (⊥ b)", "relative_intensity": 3, "raman_active": false, "kinetic_energy": "F 75%", "motion": "bends Hf₂F₁₂ groups"}, {"frequency_cm-1": 134, "symmetry": "Bg", "relative_intensity": null, "raman_active": true, "kinetic_energy": "F 73%, Sr 18%", "motion": "bends Hf₂F₁₂ groups"}, {"frequency_cm-1": 136, "symmetry": "Ag", "relative_intensity": null, "raman_active": true, "kinetic_energy": "F 83%, Sr 16%", "motion": "bends Hf₂F₁₂ groups"}, {"frequency_cm-1": 138, "symmetry": "Au (∥ b)", "relative_intensity": 0, "raman_active": false, "kinetic_energy": "F 56%, Sr 29%", "motion": "bends Hf₂F₁₂ groups"}, {"frequency_cm-1": 140, "symmetry": "Bg", "relative_intensity": null, "raman_active": true, "kinetic_energy": "F 85%", "motion": "bends Hf₂F₁₂ groups"}, {"frequency_cm-1": 144, "symmetry": "Ag", "relative_intensity": null, "raman_active": true, "kinetic_energy": "F 58%, Sr 37%"}, {"frequency_cm-1": 151, "symmetry": "Bu (⊥ b)", "relative_intensity": 19, "raman_active": false, "kinetic_energy": "Sr 58%, F 31%"}, {"frequency_cm-1": 160, "symmetry": "Ag", "relative_intensity": null, "raman_active": true, "kinetic_energy": "F 54%, Hf 44%", "motion": "bends Hf₂F₁₂ groups"}, {"frequency_cm-1": 168, "symmetry": "Bu (⊥ b)", "relative_intensity": 13, "raman_active": false, "kinetic_energy": "F 72%, Hf 21%", "motion": "bends Hf₂F₁₂ groups"}, {"frequency_cm-1": 174, "symmetry": "Au (∥ b)", "relative_intensity": 4, "raman_active": false, "kinetic_energy": "F 63%, Sr 30%", "motion": "bends Hf₂F₁₂ groups"}, {"frequency_cm-1": 179, "symmetry": "Bu (⊥ b)", "relative_intensity": 3, "raman_active": false, "kinetic_energy": "F 50%, Sr 41%"}, {"frequency_cm-1": 187, "symmetry": "Au (∥ b)", "relative_intensity": 1, "raman_active": false, "kinetic_energy": "F 77%, Sr 22%", "motion": "bends Hf₂F₁₂ groups"}, {"frequency_cm-1": 191, "symmetry": "Bg", "relative_intensity": null, "raman_active": true, "kinetic_energy": "Sr 46%, Hf 31%, F 23%"}, {"frequency_cm-1": 193, "symmetry": "Ag", "relative_intensity": null, "raman_active": true, "kinetic_energy": "F 52%, Hf 25%, Sr 23%", "motion": "bends Hf₂F₁₂ groups"}, {"frequency_cm-1": 197, "symmetry": "Bg", "relative_intensity": null, "raman_active": true, "kinetic_energy": "F 56%, Hf 28%, Sr 16%", "motion": "bends Hf₂F₁₂ groups"}, {"frequency_cm-1": 200, "symmetry": "Ag", "relative_intensity": null, "raman_active": true, "kinetic_energy": "F 74%", "motion": "bends Hf₂F₁₂ groups"}, {"frequency_cm-1": 201, "symmetry": "Bg", "relative_intensity": null, "raman_active": true, "kinetic_energy": "F 68%, Sr 16%, Hf 16%", "motion": "bends Hf₂F₁₂ groups"}, {"frequency_cm-1": 205, "symmetry": "Bu (⊥ b)", "relative_intensity": 10, "raman_active": false, "kinetic_energy": "F 86%", "motion": "bends Hf₂F₁₂ groups"}, {"frequency_cm-1": 208, "symmetry": "Au (∥ b)", "relative_intensity": 10, "raman_active": false, "kinetic_energy": "F 93%", "motion": "bends Hf₂F₁₂ groups"}, {"frequency_cm-1": 209, "symmetry": "Bg", "relative_intensity": null, "raman_active": true, "kinetic_energy": "F 90%", "motion": "bends Hf₂F₁₂ groups"}, {"frequency_cm-1": 212, "symmetry": "Ag", "relative_intensity": null, "raman_active": true, "kinetic_energy": "F 71%", "motion": "bends Hf₂F₁₂ groups"}, {"frequency_cm-1": 213, "symmetry": "Bu (⊥ b)", "relative_intensity": 11, "raman_active": false, "kinetic_energy": "F 94%", "motion": "bends Hf₂F₁₂ groups"}, {"frequency_cm-1": 214, "symmetry": "Au (∥ b)", "relative_intensity": 10, "raman_active": false, "kinetic_energy": "F 82%", "motion": "bends Hf₂F₁₂ groups"}, {"frequency_cm-1": 221, "symmetry": "Bg", "relative_intensity": null, "raman_active": true, "kinetic_energy": "F 68%, Sr 17%", "motion": "bends Hf₂F₁₂ groups"}, {"frequency_cm-1": 223, "symmetry": "Bu (⊥ b)", "relative_intensity": 4, "raman_active": false, "kinetic_energy": "F 76%", "motion": "bends Hf₂F₁₂ groups"}, {"frequency_cm-1": 224, "symmetry": "Au (∥ b)", "relative_intensity": 0, "raman_active": false, "kinetic_energy": "F 72%, Sr 21%", "motion": "bends Hf₂F₁₂ groups"}, {"frequency_cm-1": 236, "symmetry": "Ag", "relative_intensity": null, "raman_active": true, "kinetic_energy": "F 61%, Sr 26%", "motion": "bends Hf₂F₁₂ groups"}, {"frequency_cm-1": 256, "symmetry": "Ag", "relative_intensity": null, "raman_active": true, "kinetic_energy": "F 82%", "motion": "bends Hf₂F₁₂ groups"}, {"frequency_cm-1": 260, "symmetry": "Bg", "relative_intensity": null, "raman_active": true, "kinetic_energy": "F 85%", "motion": "bends Hf₂F₁₂ groups"}, {"frequency_cm-1": 263, "symmetry": "Au (∥ b)", "relative_intensity": 0, "raman_active": false, "kinetic_energy": "F 80%", "motion": "bends Hf₂F₁₂ groups"}, {"frequency_cm-1": 264, "symmetry": "Bu (⊥ b)", "relative_intensity": 0, "raman_active": false, "kinetic_energy": "F 82%", "motion": "bends Hf₂F₁₂ groups"}, {"frequency_cm-1": 289, "symmetry": "Bu (⊥ b)", "relative_intensity": 100, "raman_active": false, "kinetic_energy": "F 82%", "motion": "bends Hf₂F₁₂ groups"}, {"frequency_cm-1": 308, "symmetry": "Ag", "relative_intensity": null, "raman_active": true, "kinetic_energy": "F 92%", "motion": "bends Hf₂F₁₂ groups"}, {"frequency_cm-1": 313, "symmetry": "Au (∥ b)", "relative_intensity": 25, "raman_active": false, "kinetic_energy": "F 80%, Hf 17%"}, {"frequency_cm-1": 320, "symmetry": "Bu (⊥ b)", "relative_intensity": 23, "raman_active": false, "kinetic_energy": "F 81%, Hf 17%", "motion": "stretches Hf–F"}, {"frequency_cm-1": 321, "symmetry": "Bg", "relative_intensity": null, "raman_active": true, "kinetic_energy": "F 89%", "motion": "bends Hf₂F₁₂ groups"}, {"frequency_cm-1": 336, "symmetry": "Ag", "relative_intensity": null, "raman_active": true, "kinetic_energy": "F 93%", "motion": "bends Hf₂F₁₂ groups"}, {"frequency_cm-1": 340, "symmetry": "Au (∥ b)", "relative_intensity": 0, "raman_active": false, "kinetic_energy": "F 93%", "motion": "bends Hf₂F₁₂ groups"}, {"frequency_cm-1": 356, "symmetry": "Bg", "relative_intensity": null, "raman_active": true, "kinetic_energy": "F 95%", "motion": "bends Hf₂F₁₂ groups"}, {"frequency_cm-1": 371, "symmetry": "Au (∥ b)", "relative_intensity": 12, "raman_active": false, "kinetic_energy": "F 97%", "motion": "stretches Hf–F"}, {"frequency_cm-1": 374, "symmetry": "Bu (⊥ b)", "relative_intensity": 6, "raman_active": false, "kinetic_energy": "F 99%", "motion": "stretches Hf–F"}, {"frequency_cm-1": 383, "symmetry": "Au (∥ b)", "relative_intensity": 6, "raman_active": false, "kinetic_energy": "F 97%"}, {"frequency_cm-1": 391, "symmetry": "Bu (⊥ b)", "relative_intensity": 9, "raman_active": false, "kinetic_energy": "F 98%", "motion": "bends Hf₂F₁₂ groups"}, {"frequency_cm-1": 396, "symmetry": "Ag", "relative_intensity": null, "raman_active": true, "kinetic_energy": "F 95%", "motion": "stretches Hf–F"}, {"frequency_cm-1": 399, "symmetry": "Bg", "relative_intensity": null, "raman_active": true, "kinetic_energy": "F 96%", "motion": "stretches Hf–F antisymmetrically"}, {"frequency_cm-1": 419, "symmetry": "Bu (⊥ b)", "relative_intensity": 31, "raman_active": false, "kinetic_energy": "F 97%", "motion": "stretches Hf–F"}, {"frequency_cm-1": 427, "symmetry": "Au (∥ b)", "relative_intensity": 22, "raman_active": false, "kinetic_energy": "F 95%", "motion": "stretches Hf–F"}, {"frequency_cm-1": 430, "symmetry": "Ag", "relative_intensity": null, "raman_active": true, "kinetic_energy": "F 100%", "motion": "stretches Hf–F antisymmetrically"}, {"frequency_cm-1": 431, "symmetry": "Bg", "relative_intensity": null, "raman_active": true, "kinetic_energy": "F 99%"}, {"frequency_cm-1": 450, "symmetry": "Bu (⊥ b)", "relative_intensity": 55, "raman_active": false, "kinetic_energy": "F 89%", "motion": "stretches Hf–F antisymmetrically"}, {"frequency_cm-1": 456, "symmetry": "Ag", "relative_intensity": null, "raman_active": true, "kinetic_energy": "F 100%", "motion": "stretches Hf–F symmetrically"}, {"frequency_cm-1": 457, "symmetry": "Bg", "relative_intensity": null, "raman_active": true, "kinetic_energy": "F 100%", "motion": "stretches Hf–F symmetrically"}, {"frequency_cm-1": 479, "symmetry": "Ag", "relative_intensity": null, "raman_active": true, "kinetic_energy": "F 89%", "motion": "stretches Hf–F antisymmetrically"}, {"frequency_cm-1": 484, "symmetry": "Bg", "relative_intensity": null, "raman_active": true, "kinetic_energy": "F 93%", "motion": "stretches Hf–F antisymmetrically"}, {"frequency_cm-1": 493, "symmetry": "Au (∥ b)", "relative_intensity": 10, "raman_active": false, "kinetic_energy": "F 82%, Hf 17%", "motion": "stretches Hf–F"}, {"frequency_cm-1": 496, "symmetry": "Ag", "relative_intensity": null, "raman_active": true, "kinetic_energy": "F 96%", "motion": "stretches Hf–F antisymmetrically"}, {"frequency_cm-1": 498, "symmetry": "Au (∥ b)", "relative_intensity": 2, "raman_active": false, "kinetic_energy": "F 99%", "motion": "stretches Hf–F"}, {"frequency_cm-1": 511, "symmetry": "Bu (⊥ b)", "relative_intensity": 34, "raman_active": false, "kinetic_energy": "F 94%", "motion": "stretches Hf–F antisymmetrically"}, {"frequency_cm-1": 514, "symmetry": "Bg", "relative_intensity": null, "raman_active": true, "kinetic_energy": "F 87%", "motion": "stretches Hf–F antisymmetrically"}, {"frequency_cm-1": 514, "symmetry": "Ag", "relative_intensity": null, "raman_active": true, "kinetic_energy": "F 87%", "motion": "stretches Hf–F antisymmetrically"}, {"frequency_cm-1": 516, "symmetry": "Au (∥ b)", "relative_intensity": 76, "raman_active": false, "kinetic_energy": "F 87%", "motion": "stretches Hf–F antisymmetrically"}, {"frequency_cm-1": 519, "symmetry": "Bu (⊥ b)", "relative_intensity": 52, "raman_active": false, "kinetic_energy": "F 92%", "motion": "stretches Hf–F antisymmetrically"}, {"frequency_cm-1": 533, "symmetry": "Bg", "relative_intensity": null, "raman_active": true, "kinetic_energy": "F 90%", "motion": "stretches Hf–F antisymmetrically"}, {"frequency_cm-1": 607, "symmetry": "Bg", "relative_intensity": null, "raman_active": true, "kinetic_energy": "F 99%", "motion": "stretches Hf–F"}, {"frequency_cm-1": 608, "symmetry": "Ag", "relative_intensity": null, "raman_active": true, "kinetic_energy": "F 100%", "motion": "stretches Hf–F"}, {"frequency_cm-1": 608, "symmetry": "Bu (⊥ b)", "relative_intensity": 0, "raman_active": false, "kinetic_energy": "F 100%", "motion": "stretches Hf–F"}, {"frequency_cm-1": 609, "symmetry": "Au (∥ b)", "relative_intensity": 0, "raman_active": false, "kinetic_energy": "F 100%", "motion": "stretches Hf–F"}]}, "ground_state": {"method": "r²SCAN", "program": "dft", "energy_above_hull_meV_per_atom": 15, "magnetic_order": "none"}, "notes_on_the_results": {"notes": ["The Born charges, as means over directions and each element's atoms, are 2.53 for Sr, 4.39 for Hf and −1.15 for F. A line's dipole needn't follow from the mean Born charges, since their principal values run from −2.24 to −0.59 for F.", "The remaining notes are on the crystal's structure and ground state.", "The crystal lies 15 meV per atom above another structure of this formula, one from OQMD in space group Cmme."]}, "run_times": {"this_property": ["r²SCAN DFPT Γ-point phonons, permittivity and Born charges with their ground state (32 atoms, 24 k-points, further k-points of its own for the field's response): 2.3 min on 16 vCPUs (AMD EPYC)."]}}